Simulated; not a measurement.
{"formula": "NbNi2Se3", "space_group": "P2_1/m", "property": "optical response and colour of a metal", "method": {"name": "r²SCAN+rVV10", "program": "dft", "known_error": "In our tests on 21 metals, its reflectance near 633 nm missed the measured one by 4 percentage points in the median, but by 19 to 28 in copper, TiN and AuAl₂, and in an earlier test by 38 in VN."}, "notes": ["The spectrum is that of independent particles, without local fields or spin–orbit coupling. The free electrons' damping isn't calculated, but taken as 0.1 eV. The transitions between bands are smeared by 0.1 eV, and their lifetimes, which would smooth peaks and dips, are left out.", "A reflectance is a flat surface's at normal incidence, and the colour is that of its mirror reflection in daylight. They and ε are means over polarisations. The film is free-standing and has that mean ε, and the sunlight is AM1.5G. The sphere is far smaller than the wavelength, and a value for a range is a mean over photon energy.", "Local fields would change ε most for light polarised perpendicular to its layers.", "The lowest plasmon is taken as the first energy at which ε₁ rises through zero with an ε₂ under 2, or under 5 if that zero is sharp. The strongest peak of energy loss can lie far higher. Over 8 eV ε₁ often grazes zero, so the plasmon can be many eV wide, and another zero could have counted. Its energy hasn't been tested against measurement."], "structure": {"cell": {"a": 6.912, "b": 3.564, "c": 9.654, "beta": 104.46}, "sites": [["Ni", "2e", 0.0584, 0.25, 0.4311], ["Ni", "2e", 0.5916, 0.25, 0.0886], ["Nb", "2e", 0.2205, 0.25, 0.7045], ["Se", "2e", 0.5795, 0.25, 0.8396], ["Se", "2e", 0.7192, 0.25, 0.4942], ["Se", "2e", 0.9499, 0.25, 0.1723]], "relaxed_in": "r²SCAN+rVV10", "starting_structure": "a calculated one, made by putting other elements into a structure from the Materials Project or the Crystallography Open Database and relaxing it with the learned potential PET-OMat"}, "values": {"unscreened_plasma_energy_of_free_electrons_eV": 1.83, "least_unscreened_plasma_energy_over_polarisations_eV": 0.94, "polarisation_of_plasmon_and_onset": "in the direction in which the crystal conducts best", "lowest_plasmon_eV": 20.03, "interband_onset_eV": null, "reflectance_percent": {"450 nm": 42, "550 nm": 39, "633 nm": 39, "650 nm": 39}, "permittivity_at_633_nm": {"ε1": 9.9, "ε2": 12}, "interband_ε2": {"0.5 eV": 20, "0.75 eV": 13, "1 eV": 8.7, "1.25 eV": 8.2, "1.5 eV": 8.7, "2 eV": 12, "3 eV": 12, "5 eV": 5.2}, "colour_CIELAB": {"L*": 69, "a*": -1, "b*": -3, "C*": 3}, "sunlight_absorbed_by_an_opaque_piece_percent": 60, "daylight_through_a_10_nm_film_percent": 31, "width_of_hyperbolic_range_eV": 0.0, "absorption_of_a_small_sphere_in_water_um2_per_um3": {"400 to 700 nm": 11, "700 to 1350 nm": 5.1}, "mean_interband_ε2_from_800_to_2500_nm": 11}, "ground_state": {"method": "r²SCAN+rVV10", "program": "dft", "energy_above_hull_meV_per_atom": 19, "magnetic_order": "none"}, "notes_on_the_results": {"notes": ["The free electrons' plasma energy is 1.83 eV (2.7 along b, 1.4 at 29° from a and 0.9 at 14° from c). The plasmon is given for light polarised in the direction in which the crystal conducts best. That polarisation's ε₁ first rises through zero at 1.07 eV, but with an ε₂ of 13 that is too damped to count as a plasmon. The lowest zero that is sharp, or has little loss, is the plasmon at 20.03 eV.", "Up to 8 eV, the mean ε₂ of the transitions between bands has local peaks of 16 at 2.5 eV and 9.4 at 5.8 eV. For light polarised in the direction in which the crystal conducts best, the ε₂ of the transitions between bands is already over 1 at 0.3 eV, the lowest energy that is looked at, so no onset is given. A clear window, in which it stays under 1 just above the plasmon, is looked for only where the plasmon lies under 5 eV.", "At 633 nm, by axis, ε is 5.2 + 14i along b, 8.2 + 3.9i at 29° from a and 16 + 17i at 43° from c. Depending on the polarisation, the reflectance runs from 26 to 47%, a contrast of 20 points by the unrounded values.", "Between 0.5 and 5 eV, a small sphere of it in water absorbs with its most prominent peak at 4.40 eV, where its cross-section for each volume is 56 μm² per μm³ and ε is −1.3 + 4.8i for the polarisation that absorbs most. The sphere's plasmon needs ε₁ near −3.5 and a small ε₂.", "From 2.60 eV to 4.59 eV, ε₁ is negative for one polarisation and positive for another, and that is the widest of several such stretches. But to count as hyperbolic it has to be larger in size than ε₂ in both, and no such range is 0.05 eV wide. Within that stretch it comes nearest at 3.32 eV, where ε is −5.4 + 11i at 41° from c and 7.2 + 4.9i at 27° from a."]}, "run_times": {"this_property": ["r²SCAN+rVV10 single point with independent-particle optics (12 atoms, 280 k-points, 140-point k-mesh for the optics, 195 bands, k·p interpolation between the k-points): 75 s on 16 vCPUs (AMD EPYC)."]}}